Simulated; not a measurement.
{"guest": "H", "face": "C54-TiSi₂(131)", "about": "H on the face and between the atoms under it. That bears on whether it gathers at the face of a growing film of TiSi2, or is buried in it. The face was cut from the crystal with a = 4.81, b = 8.27, c = 8.54 Å, with Si and Ti outermost.", "coverage": "1 H atom in the cell, or 1.4 on each nm²", "method": "Plane-wave PAW DFT in VASP 6.6.1, with its usual datasets at 450 eV. rev-vdW-DF2 made the structures, from the proposals of the learned potential PET-MAD. RPBE, BEEF-vdW and r²SCAN+rVV10 are single points on those, with all lengths scaled to each one's own lattice. The face is an ideal one, in a small cell with no other defect, and energies are electronic unless they say otherwise. The slab is Ti20Si40, 9.8 Å thick with its lowest 18 atoms held, in a cell of 0.74 nm² by 23.3 Å. Its k-mesh is 3×2 shifted for structures and 4×4 shifted for energies, which are extrapolated from a Gaussian smearing of 0.2 eV, and have a dipole correction. The slab's runs have no spin, and each state was tested for a magnet from one start in rev-vdW-DF2. Against rev-vdW-DF2's, lengths are +0.7% in RPBE, -0.1% in BEEF-vdW, -0.4% in r²SCAN+rVV10. A depth is measured from the surface that a ball of radius 4 Å traces as it rolls over the film's nuclei. An atom is on the face where that is negative, shallow down to 2.15 Å, and deep from there to 4.3 Å.", "search": "PET-MAD relaxed 224 starts of the atom, on the face and under it, and found 54 minima that leave the other atoms on their sites. DFT relaxed the lowest few of each zone, and also started in up to three shallow holes where PET-MAD has no minimum. A zone's state is the lowest that ended there. Any structure in which whole planes of the film had slid was set aside, even if lower, since these values are for the unfaulted film. PET-MAD then tried 96 bands between near minima, and 48 pushes of the atom. A top is the highest saddle that DFT converged on the lowest route that was found between two states, and was followed down on both sides. A route may begin at any site on the face whose depth is less than −0.8 Å, since moves along the face are taken to be easier. A lower state or route may exist, and a hop this near the face needn't have the bulk's barrier.", "known_errors": ["Our check against measurements, mostly quoted ones, had only lone atoms in pure metals, with no halogen and only two on a lattice site. It added the interstitials' zero-point energies. For the deepest H's energy against the enthalpy of solution in the bulk, in 14 cases (H), rev-vdW-DF2 was off by a mean 0.11 eV (24% of their mean size), and by 21% in the changes between them, which met our mark. The first figure is 42% in RPBE, 52% in BEEF-vdW and 23% in r²SCAN+rVV10. For the face's state against the deepest, beside the enthalpy of segregation, in 15 cases (C, S, Si and H), rev-vdW-DF2 was off by a mean 0.29 eV (23% of their mean size), and by 56% in the changes between them, which missed our mark. The first figure is 25% in RPBE, 25% in BEEF-vdW and 30% in r²SCAN+rVV10. Those on a lattice site were off by 0.70 eV (50%) and 0.75 eV (79%), against measurements that we had marked beforehand as weak.", "For the barriers against measured ones, most of which are of diffusion in the bulk and were set beside the inner hop's, in 15 cases (C, H, N and O), rev-vdW-DF2 was off by a mean 0.24 eV (18% of their mean size), and by 34% in the changes between them, which missed our mark. The first figure is 17% in RPBE, 19% in BEEF-vdW and 19% in r²SCAN+rVV10.", "In random samples, the differences between a case's states and tops moved by a mean 0.01 eV (1% of their mean size) and at most 0.10 eV, in 174 cases, with two more k-points each way in rev-vdW-DF2. Lone atoms' formation energies then moved by a mean 0.01 eV (1% of their mean size) and at most 0.14 eV, in 171 cases. The Bader charges' grid wasn't tested.", "Our DFT code, a second code with its own datasets, differed on the energies between states and tops by a mean 0.02 eV (1% of their mean size) and at most 0.14 eV, in 122 cases, and in r²SCAN+rVV10 by a mean 0.02 eV (1% of their mean size) and at most 0.15 eV, in 122 cases. It didn't repeat the formation energies.", "On lattice sites, a larger slab moved those differences in rev-vdW-DF2 by a mean 0.11 eV (13% of their mean size) and at most 0.53 eV, in 18 cases, and the formation energies by a mean 0.09 eV (5% of their mean size) and at most 0.59 eV, in 20 cases.", "Between the atoms, a larger slab moved those differences in rev-vdW-DF2 by a mean 0.08 eV (4% of their mean size) and at most 0.37 eV, in 9 cases, and the formation energies by a mean 0.05 eV (4% of their mean size) and at most 0.20 eV, in 9 cases.", "With three times the starts, on the same potential, 1 of 119 states and 1 of 15 tops were new or over 0.05 eV lower."], "states": {"on the face": {"formation_energy_eV": {"from": "½ H2, in the gas", "rev-vdW-DF2": -0.28, "RPBE": -0.13, "BEEF-vdW": -0.13, "r²SCAN+rVV10": -0.29, "range": "0.16 eV, 77% of their mean size", "signs": "agree"}, "in_rev-vdW-DF2": {"depth_Å": -1.48, "height_over_the_clean_face's_outermost_atoms_Å": 0.88, "nearest_neighbours_Å": {"Ti": [1.89, 1.91]}, "bader_charge_e": -0.5, "largest_move_of_a_film_atom_Å": 0.16, "strain_energy_of_the_film_without_its_guests_on_the_structures_mesh_eV": 0.19, "wavenumbers_cm-1": "485 1031 1154", "it_and_its_neighbours_Å": "H 0.00 0.00 0.88; Ti 0.74 -1.46 -0.06; Ti -1.09 0.75 -0.50"}}, "shallow": {"formation_energy_eV": {"from": "½ H2, in the gas", "rev-vdW-DF2": 0.41, "RPBE": 0.57, "BEEF-vdW": 0.63, "r²SCAN+rVV10": 0.41, "range": "0.22 eV, 44% of their mean size", "signs": "agree"}, "energy_over_that_on_the_face_eV": {"rev-vdW-DF2": 0.69, "RPBE": 0.7, "BEEF-vdW": 0.77, "r²SCAN+rVV10": 0.71, "range": "0.08 eV, 11% of their mean size", "signs": "agree"}, "in_rev-vdW-DF2": {"depth_Å": 1.46, "height_over_the_clean_face's_outermost_atoms_Å": -1.77, "nearest_neighbours_Å": {"Si": [1.74, 2.02], "Ti": [1.84, 1.87]}, "bader_charge_e": -0.6, "largest_move_of_a_film_atom_Å": 0.53, "strain_energy_of_the_film_without_its_guests_on_the_structures_mesh_eV": 0.38, "wavenumbers_cm-1": "503 1107 1405", "it_and_its_neighbours_Å": "H 0.00 0.00 -1.77; Si 0.21 -0.07 -0.04; Ti 0.67 -1.63 -2.28; Ti -1.38 0.68 -2.84; Si 1.48 0.71 -2.94"}}, "deep": {"formation_energy_eV": {"from": "½ H2, in the gas", "rev-vdW-DF2": 0.42, "RPBE": 0.58, "BEEF-vdW": 0.64, "r²SCAN+rVV10": 0.43, "range": "0.22 eV, 43% of their mean size", "signs": "agree"}, "energy_over_that_on_the_face_eV": {"rev-vdW-DF2": 0.7, "RPBE": 0.71, "BEEF-vdW": 0.78, "r²SCAN+rVV10": 0.73, "range": "0.08 eV, 11% of their mean size", "signs": "agree"}, "in_rev-vdW-DF2": {"depth_Å": 3.1, "height_over_the_clean_face's_outermost_atoms_Å": -3.53, "nearest_neighbours_Å": {"Si": [1.79, 1.96], "Ti": [1.83, 1.85]}, "bader_charge_e": -0.57, "largest_move_of_a_film_atom_Å": 0.29, "strain_energy_of_the_film_without_its_guests_on_the_structures_mesh_eV": 0.21, "wavenumbers_cm-1": "564 1049 1444", "it_and_its_neighbours_Å": "H 0.00 0.00 -3.53; Si 0.68 0.55 -1.97; Ti -0.84 -1.45 -2.80; Ti -0.88 1.22 -4.61; Si 0.56 -0.84 -5.21"}}}, "barriers": {"rates": "By transition-state theory for one atom, at kT/h over the highest in free energy of the top and the two states, with no tunnelling or count of equivalent paths. Only that atom vibrates, harmonically and as in rev-vdW-DF2, with modes under 50 cm⁻¹ raised to that. At a top it has the two modes across its own motion.", "°C": [200, 300, 400], "from the face to the shallow state": {"route": "PET-MAD's route has 2 saddles, of which DFT tried the highest 2. DFT tried the tops of 3 routes.", "inward": {"barrier_eV": {"rev-vdW-DF2": 0.89, "RPBE": 0.88, "BEEF-vdW": 0.96, "r²SCAN+rVV10": 0.91, "range": "0.08 eV, 9% of their mean size"}, "rev-vdW-DF2_zero_point_change_to_the_top_eV": -0.04, "rev-vdW-DF2_prefactor_at_300_°C_per_s": "1.0e+13", "log10_rate_constant_per_s": {"rev-vdW-DF2": [4.0, 5.6, 6.7], "RPBE": [4.0, 5.6, 6.8], "BEEF-vdW": [3.2, 4.9, 6.2], "r²SCAN+rVV10": [3.7, 5.3, 6.5], "range": [0.8, 0.7, 0.6]}}, "outward": {"barrier_eV": {"rev-vdW-DF2": 0.19, "RPBE": 0.18, "BEEF-vdW": 0.19, "r²SCAN+rVV10": 0.21, "range": "0.03 eV, 16% of their mean size"}, "rev-vdW-DF2_zero_point_change_to_the_top_eV": -0.06, "rev-vdW-DF2_prefactor_at_300_°C_per_s": "1.1e+13", "log10_rate_constant_per_s": {"rev-vdW-DF2": [11.6, 11.9, 12.1], "RPBE": [11.7, 12.0, 12.2], "BEEF-vdW": [11.6, 11.9, 12.1], "r²SCAN+rVV10": [11.4, 11.8, 12.0], "range": [0.3, 0.2, 0.2]}}, "top_in_rev-vdW-DF2": {"depth_Å": 0.97, "height_over_the_clean_face's_outermost_atoms_Å": -1.3, "nearest_neighbours_Å": {"Si": [1.7], "Ti": [1.9]}, "bader_charge_e": -0.54, "largest_move_of_a_film_atom_Å": 0.79, "strain_energy_of_the_film_without_its_guests_on_the_structures_mesh_eV": 0.61, "wavenumbers_cm-1": "550 1457", "it_and_its_neighbours_Å": "H 0.00 0.00 -1.30; Si 0.74 -0.38 0.18; Ti -1.00 0.43 -2.86"}, "minima_on_its_two_sides_in_rev-vdW-DF2": {"outer": {"is": "shallow", "depth_Å": 0.57, "eV_against_the_top_on_the_structures_mesh": -0.16}, "inner": {"is": "shallow", "depth_Å": 1.48, "eV_against_the_top_on_the_structures_mesh": -0.19}}}, "from the shallow state to the deep state": {"route": "PET-MAD's route has 5 saddles, of which DFT tried the highest 4. DFT tried the tops of 3 routes.", "inward": {"barrier_eV": {"rev-vdW-DF2": 0.36, "RPBE": 0.38, "BEEF-vdW": 0.39, "r²SCAN+rVV10": 0.41, "range": "0.05 eV, 13% of their mean size"}, "rev-vdW-DF2_zero_point_change_to_the_top_eV": -0.08, "rev-vdW-DF2_prefactor_at_300_°C_per_s": "1.1e+13", "log10_rate_constant_per_s": {"rev-vdW-DF2": [10.0, 10.6, 11.0], "RPBE": [9.8, 10.4, 10.9], "BEEF-vdW": [9.7, 10.3, 10.8], "r²SCAN+rVV10": [9.4, 10.1, 10.6], "range": [0.6, 0.5, 0.4]}}, "outward": {"barrier_eV": {"rev-vdW-DF2": 0.34, "RPBE": 0.36, "BEEF-vdW": 0.38, "r²SCAN+rVV10": 0.39, "range": "0.05 eV, 14% of their mean size"}, "rev-vdW-DF2_zero_point_change_to_the_top_eV": -0.08, "rev-vdW-DF2_prefactor_at_300_°C_per_s": "1.1e+13", "log10_rate_constant_per_s": {"rev-vdW-DF2": [10.2, 10.8, 11.2], "RPBE": [10.0, 10.6, 11.0], "BEEF-vdW": [9.8, 10.5, 10.9], "r²SCAN+rVV10": [9.7, 10.3, 10.8], "range": [0.5, 0.5, 0.4]}}, "top_in_rev-vdW-DF2": {"depth_Å": 1.1, "height_over_the_clean_face's_outermost_atoms_Å": -1.41, "nearest_neighbours_Å": {"Si": [1.84, 1.84], "Ti": [1.88]}, "bader_charge_e": -0.5, "largest_move_of_a_film_atom_Å": 0.86, "strain_energy_of_the_film_without_its_guests_on_the_structures_mesh_eV": 0.53, "wavenumbers_cm-1": "590 1137", "it_and_its_neighbours_Å": "H 0.00 0.00 -1.41; Si 0.24 -1.63 -2.22; Si -0.78 0.18 0.25; Ti 0.93 0.76 -2.86"}, "minima_on_its_two_sides_in_rev-vdW-DF2": {"outer": {"is": "shallow", "depth_Å": 0.7, "eV_against_the_top_on_the_structures_mesh": -0.33}, "inner": {"is": "shallow", "depth_Å": 1.23, "eV_against_the_top_on_the_structures_mesh": -0.01}}}}, "run_times": ["rev-vdW-DF2 single points on a crystal at several volumes in VASP (6 atoms): 784 s on 16 vCPUs (AMD EPYC).", "RPBE single points on a crystal at several volumes in VASP (6 atoms): 281 s on 16 vCPUs (AMD EPYC).", "BEEF-vdW single points on a crystal at several volumes in VASP (6 atoms): 917 s on 16 vCPUs (AMD EPYC).", "r²SCAN+rVV10 single points on a crystal at several volumes in VASP (6 atoms): 1,004 s on 16 vCPUs (AMD EPYC).", "a search with the learned potential PET-MAD, 6 runs (60 to 61 atoms): 14 to 3,265 s each on 16 vCPUs (AMD EPYC, Intel Xeon).", "rev-vdW-DF2 relaxation of a slab in VASP, with the learned potential PET-MAD choosing the steps, 16 runs (60 to 61 atoms): 747 to 2,823 s each on 16 vCPUs (AMD EPYC, Intel Xeon).", "rev-vdW-DF2 single point on a slab in VASP, with Bader's charges by critic2, 10 runs (60 to 61 atoms): 597 to 1,484 s each on 16 vCPUs (AMD EPYC, Intel Xeon).", "RPBE, BEEF-vdW and r²SCAN+rVV10 single points on a slab in VASP, 6 runs (60 to 61 atoms): 2,307 to 5,656 s each on 16 vCPUs (AMD EPYC, Intel Xeon).", "rev-vdW-DF2 test for spin in VASP (60 atoms): 1,679 s on 16 vCPUs (Intel Xeon).", "rev-vdW-DF2 test for spin, force constants of a guest, and single point without it in VASP, 6 runs (61 atoms): 1,936 to 6,569 s each on 16 vCPUs (AMD EPYC, Intel Xeon).", "rev-vdW-DF2 search for a saddle in VASP, with the learned potential PET-MAD choosing the steps, 10 runs (61 atoms): 934 to 1,801 s each on 16 vCPUs (AMD EPYC, Intel Xeon).", "rev-vdW-DF2 relaxations from a saddle's two sides in VASP, with the learned potential PET-MAD choosing the steps, 2 runs (61 atoms): 891 to 1,512 s each on 16 vCPUs (AMD EPYC, Intel Xeon).", "rev-vdW-DF2 band between two minima in VASP, with the learned potential PET-MAD choosing the steps (61 atoms): 2,392 s on 32 vCPUs (Intel Xeon).", "rev-vdW-DF2 relaxation of a molecule, and its single points in four functionals, in VASP (2 atoms): 132 s on 16 vCPUs (AMD EPYC)."]}